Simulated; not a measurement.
{"formula": "AlB2", "space_group": "P6/mmm", "property": "dilute substitutional solute", "of": {"solute": "Nb", "on_the_site_of": "Al"}, "method": {"name": "r²SCAN supercell, relaxed in a fixed cell and corrected for its strain", "program": "dft", "known_error": "In pure non-magnetic metals, plain r²SCAN missed 22 measured heats of solution by 0.13 eV on average and up to 0.5, 32 changes of volume by 0.6 Å³ and up to 3.8, with transition metals' the worst, and 18 bindings with a vacancy by 0.07 eV and up to 0.2, and all three heats at saturation were 0.3 to 0.7 eV too high; no compound was checked."}, "notes": ["One atom of Nb took the place of one of Al in a supercell of 81 atoms that repeats every 9.6 Å, and the atoms were relaxed in the fixed cell."], "structure": {"cell": {"a": 2.993, "c": 3.269}, "sites": [["Al", "1a", 0, 0, 0], ["B", "2d", "1/3", "2/3", 0.5]], "relaxed_in": "r²SCAN", "starting_structure": "a calculated one from the Materials Project"}, "values": {"replaces": "Al", "heat_of_solution_from_its_element_eV": -1.54, "chemical_potential_of_the_replaced_atom_for_that_heat_from_its_element_eV": 0.0, "heat_of_solution_at_saturation_eV": 0.67, "change_of_volume_Å3_per_solute_atom": 2.0, "strongest_binding_with_a_neighbouring_vacancy_that_is_not_rare_at_that_chemical_potential_eV": 0.03, "that_vacancy_is_of": "Al"}, "ground_state": {"method": "r²SCAN", "program": "dft", "energy_above_hull_meV_per_atom": 18, "magnetic_order": "none"}, "notes_on_the_results": {"notes": ["Its heat of solution on Al is −1.54 eV, counted from bcc Nb (space group Im-3m), so dissolving it gives off heat. That is for the growth of the host that favours the solute most, with a chemical potential, counted from the element at 0 K, of 0.00 eV for Al, in equilibrium with elemental Al. At saturation the heat on Al is 0.67 eV, with chemical potentials, counted from the elements at 0 K, of −2.22 eV for Nb and 0.00 eV for Al, in equilibrium with elemental Al, solid Al₂₃B₅₀ from the Materials Project and solid Nb₅B₁₂ from our own calculations. That heat depends on how stable solid Nb₅B₁₂ really is, for which only a predicted structure was used. The higher the heat at saturation, the less dissolves there. The other elements' sites weren't calculated, and may be cheaper.", "Relaxing moves the nearest atoms: 12 B by 0.05 Å outwards. The Nb stays on the site, and as nearest neighbours has 12 B at 2.43 Å. By the cell's stress and the host's bulk modulus, each atom of Nb would swell the crystal by 2.0 Å³, or 23% of a mean atom's volume. The Nb has next to no moment.", "Its binding energy with a vacancy of Al at 2.99 Å is 0.03 eV, which is too little to tell from none. There the Nb, which is on Al, moves 0.01 Å away from the empty site. With other neighbours it is 0.13 eV for B at 2.38 Å and −0.09 eV for Al at 3.27 Å. Each is counted from the solute and the vacancy in cells of their own, with every cell corrected for its strain. A lone vacancy takes −0.75 eV on Al and 1.46 eV on B, in the growth for which the heat of solution is given. A kind that takes over 0.3 eV more than the cheapest is rare, and its binding doesn't count.", "No site between the atoms was calculated. Each cell was relaxed again after the Nb, or a lone vacancy's neighbour, had been pushed 0.3 Å off its place, so that no symmetry could hold it. That gained no more than 0.02 eV. A lower form may still have been missed. Zero-point motion and the entropy of vibrations are left out."]}, "run_times": {"this_property": ["Choice of a supercell: 3 s on 16 vCPUs (AMD EPYC).", "r²SCAN single point (3 atoms, 5,832 k-points): 15 s on 16 vCPUs (Intel Xeon).", "r²SCAN single point, 12 runs: from 11 s (3 atoms, 5,832 k-points) to 94 s (80 atoms, 6×6×6 k-mesh) on 16 vCPUs (AMD EPYC), summing to 7.6 min.", "r²SCAN relaxation in a fixed cell, 18 runs (3×3×3 k-mesh): from 12 s (81 atoms, 4 steps) to 36 s (80 atoms, 7 steps) on 16 vCPUs (AMD EPYC), summing to 7.4 min.", "Together these used 4.1 vCPU-hours.", "Its runs, timed or not, include those on the perfect crystal, but not any shared ones behind its elements' energies and its competing phases."]}}